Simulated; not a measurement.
{"formula": "MoCrB", "space_group": "Pnma", "property": "magnetic ground state among collinear orders", "method": {"name": "r²SCAN", "program": "dft", "known_error": "On metals of V to Ni other than oxides and halides in our tests, it told rightly whether a magnet has a net moment or is an antiferromagnet in 82 of 96, made strong magnets' net moments 14% too large on average, and gave moments to 13 of 22 that have no magnetic order. Its competing phases and elements may have used any of our builds. Put on one zero, their energies agreed within 0.13 meV per atom in nine of ten, but about one magnetic run in fifty ended in another state."}, "notes": ["r²SCAN puts the magnetic metals Cr, Fe and Co too low in energy beside many of their compounds, so one that has been made can seem unstable, most of all where that element is among its competing phases."], "structure": {"cell": {"a": 5.891, "b": 3.049, "c": 7.114}, "sites": [["Mo", "4c", 0.0319, 0.25, 0.1712], ["Cr", "4c", 0.138, 0.25, 0.5569], ["B", "4c", 0.2628, 0.25, 0.8591]], "relaxed_in": "r²SCAN", "starting_structure": "a calculated one from the Open Quantum Materials Database"}, "values": {"magnetic_order": "none", "kind_of_order_is_decided_in_this_method": true, "net_moment_μB_per_formula_unit": 0.0}, "ground_state": {"method": "r²SCAN", "program": "dft", "energy_above_hull_meV_per_atom": 35}, "notes_on_the_results": {"notes": ["No lower state came from starting with parallel or opposed spins."]}}